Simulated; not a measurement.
{"formula": "CrNiPt6", "space_group": "P4/mmm", "property": "magnetic ground state among collinear orders", "method": {"name": "r²SCAN", "program": "dft", "known_error": "On metals of V to Ni other than oxides and halides in our tests, it told rightly whether a magnet has a net moment or is an antiferromagnet in 82 of 96, made strong magnets' net moments 14% too large on average, and gave moments to 13 of 22 that have no magnetic order. Its competing phases and elements may have used any of our builds. Put on one zero, their energies agreed within 0.13 meV per atom in nine of ten, but about one magnetic run in fifty ended in another state."}, "notes": ["The moments are spins alone, and a site's is that within a sphere whose radius is about 0.4 of its atom's shortest bond.", "The values with spin–orbit coupling rest on a further run, with no atom moved and the spins started along c. All the others leave it out.", "r²SCAN puts the magnetic metals Cr, Fe and Co too low in energy beside many of their compounds, so one that has been made can seem unstable, most of all where that element is among its competing phases.", "Plain r²SCAN's moments in the antiferromagnetic metals that we tested were about right where the measured ones are large, but 1 to 2 μB too high where those are about 2 μB or less. Plain r²SCAN also gives moments, small or large, to many metals that have no magnetic order."], "caution": "Some of these results are doubtful; see the notes after them.", "structure": {"cell": {"a": 3.876, "c": 7.745}, "sites": [["Cr", "1a", 0, 0, 0], ["Ni", "1b", 0, 0, 0.5], ["Pt", "1c", 0.5, 0.5, 0], ["Pt", "1d", 0.5, 0.5, 0.5], ["Pt", "4i", 0, 0.5, 0.2521]], "relaxed_in": "r²SCAN", "starting_structure": "a calculated one from the Alexandria database"}, "values": {"magnetic_order": "antiferromagnetic", "kind_of_order_is_decided_in_this_method": true, "net_moment_μB_per_formula_unit": 0.0, "site_moments_μB": {"Cr": [3.14, -3.14], "Ni": [1.04, -1.04]}, "with_spin_orbit": {"sizes_of_spin_moments_μB": {"Cr": 3.13, "Ni": 1.0}}, "without_it_on_the_same_k_points": {"sizes_of_spin_moments_μB": {"Cr": 3.13, "Ni": 1.04}}, "list_of_orders": [{"order": "the ground state's order (spins opposed in none of the Cr–Ni pairs at 3.86 Å and all of the Cr–Cr pairs at 3.88 Å)", "energy_meV_per_magnetic_atom": -53}, {"order": "spins opposed in none of the Cr–Ni pairs at 3.86 Å and half of the Cr–Cr pairs at 3.88 Å", "energy_meV_per_magnetic_atom": -24}, {"order": "spins opposed in half of the Cr–Ni pairs at 3.86 Å and all of the Cr–Cr pairs at 3.88 Å", "energy_meV_per_magnetic_atom": -18.8}, {"order": "Cr opposed to Ni (spins opposed in all of the Cr–Ni pairs at 3.86 Å and none of the Cr–Cr pairs at 3.88 Å)", "energy_meV_per_magnetic_atom": -3.6}, {"order": "parallel spins", "energy_meV_per_magnetic_atom": 0}]}, "ground_state": {"method": "r²SCAN", "program": "dft", "energy_above_hull_meV_per_atom": 2}, "notes_on_the_results": {"notes": ["By their coarse meshes of k-points, the list's energies can be several meV off.", "Spins are opposed in all of the Cr–Cr pairs at 3.88 Å and in all of the Ni–Ni pairs at 3.88 Å. The spins form alternating (110) layers, 2.7 Å apart.", "This is the lowest state found from eight collinear starts. The list's distances and energies, per Cr or Ni atom, are from rougher runs with fewer k-points, on the structure relaxed from parallel spins. With the two compared states relaxed and with the full k-points, this state lies 58 meV per Cr or Ni atom below parallel spins. The list leaves out further states, from −17.3 up."]}}